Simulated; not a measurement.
{"formula": "Ca2Pd4CuGa3", "space_group": "P-4m2", "property": "plasma frequency and Fermi velocity", "method": {"name": "r²SCAN", "program": "The DFT code and BoltzTraP2 26.3.1", "known_error": "In our tests on 28 metals, its plasma frequencies missed the measured ones by 13% in the median and were mostly too high, most of all in the magnets Fe and FeSn, at 1.7 and 2.6 times the measured."}, "notes": ["BoltzTraP2 interpolated the bands from 126 irreducible k-points. The sums over the Fermi surface are at 300 K, without spin–orbit coupling. The plasma frequency is Drude's, unscreened. All electrons are taken to have one mean free path λ, which isn't calculated. Correlations that make electrons heavier are left out."], "values": {"plasma_frequency_eV": 4.66, "rms_fermi_velocity_1e5_m_per_s": 6.5, "resistivity_times_mean_free_path_1e-16_ohm_m2": 15.3, "lowest_plasma_frequency_eV": 4.64, "highest_plasma_frequency_eV": 4.7, "resistivity_times_mean_free_path_along_best_axis_1e-16_ohm_m2": 14.7, "resistivity_times_mean_free_path_along_worst_axis_1e-16_ohm_m2": 16.6}, "structure": {"cell": {"a": 4.09, "c": 10.916}, "sites": [["Ca", "2g", 0, 0.5, 0.2602], ["Pd", "1a", 0, 0, 0], ["Pd", "1b", 0.5, 0.5, 0], ["Pd", "2g", 0, 0.5, 0.6398], ["Cu", "1c", 0.5, 0.5, 0.5], ["Ga", "1d", 0, 0, 0.5], ["Ga", "2g", 0, 0.5, 0.8664]], "relaxed_in": "r²SCAN", "starting_structure": "a calculated one from the Alexandria database"}, "ground_state": {"method": "r²SCAN", "program": "dft", "energy_above_hull_meV_per_atom": 44, "magnetic_order": "none"}, "notes_on_the_results": {"notes": ["The plasma frequency is 4.64 eV in the ab plane and 4.70 along c, with a root mean square of 4.66. On their own k-mesh, these sums have 0.36 states per eV and atom at the Fermi level.", "The resistivity times λ is 14.7 × 10⁻¹⁶ Ω m² in the ab plane and 16.6 along c, with a harmonic mean of 15.3."]}, "run_times": {"this_property": ["r²SCAN single point with band energies (10 atoms, 256 k-points, bands at 50 k-points): 31 s on 4 vCPUs (AMD EPYC).", "r²SCAN single point with band energies, 2 runs (10 atoms, 256 k-points): 15 s (bands at 126 k-points) and 32 s (bands at 320 k-points) on 16 vCPUs (AMD EPYC).", "BoltzTraP2, band interpolation and Boltzmann transport, 2 runs (10 atoms, 9 bands): 6 s (50 irreducible k-points) and 6 s (126 irreducible k-points) on 4 vCPUs (AMD EPYC).", "Together these used 15 vCPU-minutes."]}}